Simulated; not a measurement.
{"formula": "BaZnMo2O8", "space_group": "P-3m1", "property": "spin–orbit splittings at the band edges", "method": {"name": "r²SCAN with spin–orbit coupling", "program": "dft", "known_error": "In our tests on 11 semiconductors with no atom heavier than tellurium, r²SCAN's split-off energies were typically 5% under the measured ones (in Carrier and Wei, arXiv:cond-mat/0403409), while its gaps are usually too narrow, and its spin splittings have had only one test against measurement (Sakano et al., arXiv:1205.3005)."}, "notes": ["The bands, and so the gap, were made self-consistent with spin–orbit coupling, with no atom moved.", "The crystal has an inversion, which with time reversal keeps every level twofold, so no band's spins are split.", "Coordinates of k are in the reciprocal axes of the conventional cell.", "The remaining notes are on the crystal's structure and ground state.", "In a wide-gap oxide of Ti, V, Nb, Ta, Mo or W, the gap in r²SCAN is typically 0 to 15% below the measured edge of absorption, by our tests."], "structure": {"cell": {"a": 5.728, "c": 7.118}, "sites": [["Ba", "1a", 0, 0, 0], ["Zn", "1b", 0, 0, 0.5], ["Mo", "2d", "1/3", "2/3", 0.2471], ["O", "2d", "1/3", "2/3", 0.0014], ["O", "6i", 0.1626, 0.8374, 0.3195]], "relaxed_in": "r²SCAN", "starting_structure": "a calculated one from the Alexandria database"}, "values": {"r²SCAN_gap_without_the_coupling_eV": 4.55, "r²SCAN_gap_with_the_coupling_eV": 4.55, "valence_top_at": "L", "conduction_bottom_at": "near k = (0, 0.45, 0.25)", "valence_spin_splitting_meV": 0, "valence_spin_splitting_coefficient_α_eV_Å": 0, "conduction_spin_splitting_meV": 0, "conduction_spin_splitting_coefficient_α_eV_Å": 0}, "ground_state": {"method": "r²SCAN", "program": "dft", "energy_above_hull_meV_per_atom": 33, "magnetic_order": "none"}, "notes_on_the_results": {"notes": ["Without the coupling, neither edge is a threefold level that lies clear of the other bands, so no split-off energy is given."]}, "run_times": {"this_property": ["r²SCAN+SOC single point with band energies (12 atoms, 4×4×4 k-mesh, with a search for the band edges over many further k-points): 11 s on 16 vCPUs (AMD EPYC)."]}}